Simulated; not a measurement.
{"formula": "MnIr4", "space_group": "I4/m", "property": "Bader charges", "method": {"name": "r²SCAN, with Bader's analysis of the density", "program": "our DFT code", "known_error": "In our tests on over 100 crystals, our DFT code's and VASP's mean charges of an element differed by 0.01 e in the median, and by about 0.3 e at most, in perchlorates, where our DFT code's match a calculation with all the electrons."}, "notes": ["A Bader charge is not an oxidation state: in a salt it's usually smaller, and in an alloy it also counts how the atoms share the space.", "Our own script averages the atoms' charges, and gives any maximum of the density on a bond between two like atoms of a non-metal or metalloid to those atoms.", "Electrons between the atoms, as in an electride, count as an atom's unless the density has a maximum there.", "The values leave out spin–orbit coupling.", "The remaining notes are on the crystal's structure and ground state.", "A non-collinear magnetic order, of which none was calculated, may be lower.", "r²SCAN can give a metal moments that are too large, or that the real one lacks, and can choose the wrong order."], "values": {"mean_charges_e": {"Mn": 0.99, "Ir": -0.25}, "mean_basin_volumes_Å3": {"Mn": 9.1, "Ir": 15.3}}, "structure": {"cell": {"a": 6.044, "c": 3.837}, "sites": [["Mn", "2a", 0, 0, 0], ["Ir", "8h", 0.1986, 0.3976, 0]], "relaxed_in": "r²SCAN", "starting_structure": "a calculated one, made by putting other elements into a structure from the Materials Project or the Crystallography Open Database and relaxing it with the learned potential PET-OMat"}, "ground_state": {"method": "r²SCAN", "program": "our DFT code", "energy_above_hull_meV_per_atom": 17, "magnetic_order": "antiferromagnetic"}, "run_times": {"this_property": ["Our DFT code, r²SCAN single point with Bader charges (10 atoms, 576 k-points, spin-polarised): 37 s on 16 vCPUs (AMD EPYC)."]}}